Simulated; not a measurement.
{"formula": "Cs3W2Cl9", "space_group": "P6_3/mmc", "property": "surface energy and band edges", "of": {"face": "(0 0 0 1)", "termination": "Cs, with 3 Cl at 0.30 Å beneath it as cut"}, "method": {"name": "r²SCAN+U+rVV10 (U = 3 eV on W) on a slab, with HSE06 for the band edges that are marked so", "program": "dft", "known_error": "Magnets with a gap are untested, and on ten faces of other crystals ionisation energies were on average 0.8 eV too low in r²SCAN and 0.4 eV off in HSE06, and up to 1.7 and 1.1 too low. No slab in those tests had a U."}, "notes": ["The slab was started in the crystal's magnetic order, and no other was tried at the face.", "The moments are sizes, for each element's outermost atoms, however deep those lie. Each is within a sphere whose radius is about 0.4 of its atom's shortest bond, so a change in that bond at the face changes the value by that alone.", "The cut breaks 13.2 Cs–Cl (3.57 Å) bonds per nm², for the two new faces together.", "With a U, the d or f electrons at a face may have several states, and no other was sought.", "The slab is bare and stoichiometric. A learned potential (PET-OMat) chose its cut and starting positions, from which r²SCAN+U+rVV10 relaxed it, with its middle held. A reconstruction may have been missed.", "The remaining notes are on the crystal's structure and ground state.", "The magnetic orders were compared without spin–orbit coupling, which is strong on W, and can change which is lowest.", "r²SCAN+U+rVV10 can choose the wrong magnetic order, or give one to a crystal that really has none."], "caution": "Some of these results are doubtful; see the notes after them.", "structure": {"cell": {"a": 7.236, "c": 17.91}, "sites": [["Cs", "2b", 0, 0, 0.25], ["Cs", "4f", "1/3", "2/3", 0.0742], ["W", "4f", "1/3", "2/3", 0.6653], ["Cl", "6h", 0.5043, 0.0086, 0.25], ["Cl", "12k", 0.1733, 0.3466, 0.5906]], "relaxed_in": "r²SCAN+U+rVV10 (U = 3 eV on W)", "starting_structure": "a measured one from the Crystallography Open Database", "slab": {"atoms": 112, "thickness_A": 35.8, "surface_cell": {"a": 7.24, "b": 12.53, "gamma": 90.0}}}, "values": {"surface_energy_J_per_m2": 0.19, "ionisation_energy_eV": 5.79, "electron_affinity_eV": 1.79, "ionisation_energy_hse06_eV": 5.26, "electron_affinity_hse06_eV": 2.08, "gap_at_face_eV": 3.99, "tensile_surface_stress_averaged_over_directions_N_per_m": 0.1, "outer_atoms_move_out_from_slab_middle_A": {"Cs": -0.12}, "moment_within_spheres_of_topmost_atoms_μB": {"W": 1.77}, "their_moment_within_spheres_in_the_crystal_μB": {"W": 1.78}}, "ground_state": {"method": "r²SCAN+U+rVV10", "program": "dft", "energy_above_hull_meV_per_atom": 0, "magnetic_order": "antiferromagnetic"}, "notes_on_the_results": {"notes": ["Those differ slightly, which adds to the error of any difference between the runs, and can by itself fail a check.", "The values leave out spin–orbit coupling, which takes the crystal's gap from 3.99 to 3.79 eV, and can move both band edges.", "The remaining notes are on the crystal's structure and ground state.", "The lowest calculated mixture of competing phases rests on the fitted energy of W, with which that metal's compounds are usually off by 0.1 eV for each of its atoms, and seldom by over 0.3. Alloys and other metal-rich compounds of W are left out in r²SCAN+U+rVV10, and one of them might lower the mixture.", "A U works against bonds between atoms of Mo or W, and favours moments in their place. In this crystal, atoms of Mo or W have moments, and their polyhedra share edges or faces. Not all such neighbours really bond. But if these do, their moments, their couplings and the gap may be false, and a form with shorter bonds may be more stable.", "The ground state's band edges weren't searched for again with spin–orbit coupling, so its gap with that may be too wide.", "The gap in r²SCAN+U+rVV10 may be too narrow, but a U on Mo or W can also open a gap in a crystal that is really a metal."]}, "run_times": {"this_property": ["The learned potential PET-OMat, first guess at the structure, which DFT may not use (56 atoms): 9 s on 4 vCPUs (AMD EPYC).", "The learned potential PET-OMat, screening and relaxations of candidate slabs, 5 runs: from 9 s (at most 96 atoms) to 11 min (at most 200 atoms, 7 faces) on 16 vCPUs, summing to 17 min.", "r²SCAN+U+rVV10 relaxation in a fixed cell, 5 runs (spin-polarised, cell with vacuum): from 60 s (112 atoms, 6 k-points, 2 steps) to 6.5 min (112 atoms, 2 k-points, 5 steps) on 16 vCPUs, summing to 13 min.", "r²SCAN+U+rVV10 relaxation in a fixed cell (168 atoms, 2 k-points, spin-polarised, cell with vacuum, 5 steps): 2.5 min on 32 vCPUs (AMD EPYC).", "r²SCAN+U+rVV10 single point, 11 runs (spin-polarised): from 17 s (56 atoms, 2 k-points, cell with vacuum) to 6.0 min (112 atoms, 4 k-points, cell with vacuum) on 16 vCPUs, summing to 18 min.", "r²SCAN+U+rVV10 single point (168 atoms, 4 k-points, spin-polarised, cell with vacuum): 3.9 min on 32 vCPUs (Intel Xeon).", "r²SCAN+U+rVV10 single point with band energies, 4 runs (spin-polarised): from 21 s (56 atoms, 4 k-points, bands at 1 k-point) to 12 min (112 atoms, 6 k-points, bands at 14 k-points, cell with vacuum) on 16 vCPUs, summing to 15 min.", "r²SCAN+U+rVV10 single point with band energies (168 atoms, 4 k-points, bands at 10 k-points, spin-polarised, cell with vacuum): 15 min on 32 vCPUs (Intel Xeon).", "HSE06 single point with band energies (56 atoms, 4 k-points, bands at 3 k-points, spin-polarised): 2.0 min on 32 vCPUs (AMD EPYC).", "PBEsol+U single point (56 atoms, 2 k-points, spin-polarised): 39 s on 4 vCPUs (AMD EPYC).", "HSE06 single point (56 atoms, 4 k-points, spin-polarised): 11 min on 32 vCPUs (AMD EPYC).", "HSE06 single point, 3 runs (spin-polarised, cell with vacuum): from 81 s (56 atoms, 2 k-points) to 11 min (112 atoms, 1 k-point) on 16 vCPUs, summing to 21 min.", "Together these used 41 vCPU-hours.", "These runs were for 3 cuts of its faces together."]}}